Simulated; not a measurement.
{"formula": "NaTl3U2Te6", "space_group": "C2/m", "property": "electric field gradients and quadrupole couplings", "method": {"name": "r²SCAN+rVV10", "program": "dft", "known_error": "In our tests on 74 crystals, none a known magnet or with a U, 83 quadrupole couplings lay typically 10% from the measured ones, but small ones can be far off, and in four salts with nearly degenerate d orbitals Fe's Mössbauer splittings were mostly 1.6 to 3 times too large."}, "notes": ["The gradients are for atoms at rest. Vzz is the tensor's principal value of largest size. A coupling is the size of eQVzz/h, for the isotope's tabulated quadrupole moment Q (Stone, IAEA, INDC(NDS)-0833, 2021). A site's number counts its element's sites in the structure's order.", "Spin–orbit coupling is left out, which can move the gradients at and beside Tl, U and Te. In our tests it moved some heavy elements' by next to nothing, and Bi's in Bi₂Se₃ by over half.", "We haven't compared a gradient at Tl1 and Tl2 with measurement, so the known error doesn't cover it.", "The gradients are those of the magnetic state, whose order, uneven filling of the orbitals or slight distortion can give a site a gradient or an asymmetry that the structure's symmetry forbids. Where it makes a site's atoms differ, the largest is given. An NQR line leaves out the hyperfine field of that order, which would split it.", "The remaining notes are on the crystal's structure and ground state.", "A partly filled 5f shell has several states in r²SCAN, and a calculation can end in one that is up to 0.1 eV per atom above the lowest, with another gap and another ranking of the magnetic orders. In our tests, r²SCAN's volumes for metals with moments on uranium ran from 4% too small to 7% too large.", "DFT can miss strong correlation in the 5f bands of uranium, so the real states at the Fermi level may be quite different.", "r²SCAN+rVV10 can give a metal moments that are too large, or that the real one lacks, and can choose the wrong order."], "caution": "Some of these results are doubtful; see the notes after them.", "structure": {"cell": {"a": 7.741, "b": 13.341, "c": 8.464, "beta": 107.35}, "sites": [["Na", "2a", 0, 0, 0], ["Tl", "2d", 0, 0.5, 0.5], ["Tl", "4h", 0, 0.1587, 0.5], ["U", "4g", 0, 0.3321, 0], ["Te", "4i", 0.2804, 0, 0.7886], ["Te", "8j", 0.2492, 0.3231, 0.7776]], "relaxed_in": "r²SCAN+rVV10", "starting_structure": "a calculated one from the Alexandria database"}, "values": {"sites": {"Na": {"Vzz_1e21_V_per_m2": -0.18, "asymmetry": 0.69, "Vzz_axis": "at 13° to its shortest bond (to Te)", "isotope": "23Na", "quadrupole_coupling_size_MHz": 0.444, "highest_NQR_line_MHz": 0.239}, "Tl1": {"Vzz_1e21_V_per_m2": -9.98, "asymmetry": 0.14}, "Tl2": {"Vzz_1e21_V_per_m2": 5.67, "asymmetry": 0.65}, "U": {"Vzz_1e21_V_per_m2": null}, "Te1": {"Vzz_1e21_V_per_m2": 2.54, "asymmetry": 0.15}, "Te2": {"Vzz_1e21_V_per_m2": 2.88, "asymmetry": 0.42}}}, "ground_state": {"method": "r²SCAN+rVV10", "program": "dft", "energy_above_hull_meV_per_atom": 0, "magnetic_order": "ferromagnetic", "kind_of_order_is_decided_in_this_method": false}, "notes_on_the_results": {"notes": ["In 10²¹ V/m², Vzz comes out as −7.24 (asymmetry 0.09) at U. That isn't given as a value, since the f shell may be partly filled, and this calculation can't be relied on for which of its orbitals are filled.", "At Tl1, Tl2, Te1 and Te2, a coarser mesh of k-points may change the gradient by up to a quarter, or by 0.04 × 10²¹ V/m² where it is small.", "The remaining notes are on the crystal's structure and ground state.", "The ground state's moments on uranium are the spins alone, without the orbital moments that spin–orbit coupling brings. The real moments on uranium, and their order, may be quite different, and in many such metals they vanish.", "The magnetic order is undecided, since an order that lay near or below parallel spins in rougher runs has no final run on this structure.", "The gap depends on the magnetic order: on the k-points of the final runs in r²SCAN+rVV10, an order with opposed spins at +6.1 meV per U has a gap of about 0.4 eV, where the given order has none.", "The ground state's bands, in r²SCAN+rVV10, touch or overlap only slightly, and that functional can close a real gap."]}, "run_times": {"this_property": ["r²SCAN+rVV10 single point with electric field gradients, with its SCF unconverged, 2 runs (24 atoms, spin-polarised): 57 min (120 k-points) and 3.1 h (240 k-points) on 16 vCPUs (Intel Xeon).", "r²SCAN+rVV10 single point with electric field gradients (24 atoms, 240 k-points, spin-polarised): 3.7 h on 16 vCPUs (Intel Xeon).", "r²SCAN+rVV10 single point with electric field gradients (24 atoms, 120 k-points, spin-polarised): 50 min on 32 vCPUs (Intel Xeon).", "Together these used 151 vCPU-hours."]}}